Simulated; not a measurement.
{"formula": "MoRh4Pt3", "space_group": "I4/mmm", "property": "Bader charges", "method": {"name": "r²SCAN, with Bader's analysis of the density", "program": "our DFT code", "known_error": "In our tests on over 100 crystals, our DFT code's and VASP's mean charges of an element differed by 0.01 e in the median, and by about 0.3 e at most, in perchlorates, where our DFT code's match a calculation with all the electrons."}, "notes": ["Sites are numbered by element in the order of the structure's list, and are given only where an element's atoms differ by 0.05 e or more.", "A Bader charge is not an oxidation state: in a salt it's usually smaller, and in an alloy it also counts how the atoms share the space.", "Our own script averages the atoms' charges, and gives any maximum of the density on a bond between two like atoms of a non-metal or metalloid to those atoms.", "Electrons between the atoms, as in an electride, count as an atom's unless the density has a maximum there.", "The values leave out spin–orbit coupling."], "structure": {"cell": {"a": 3.881, "c": 15.386}, "sites": [["Mo", "2a", 0, 0, 0], ["Rh", "8g", 0, 0.5, 0.1197], ["Pt", "2b", 0, 0, 0.5], ["Pt", "4e", 0, 0, 0.2544]], "relaxed_in": "r²SCAN", "starting_structure": "a calculated one from the Alexandria database"}, "values": {"mean_charges_e": {"Mo": 1.17, "Rh": -0.02, "Pt": -0.36}, "charges_of_unlike_sites_e": {"Pt1": -0.59, "Pt2": -0.25}, "mean_basin_volumes_Å3": {"Mo": 12.0, "Rh": 13.9, "Pt": 16.1}}, "ground_state": {"method": "r²SCAN", "program": "our DFT code", "energy_above_hull_meV_per_atom": 28, "magnetic_order": "none"}, "run_times": {"this_property": ["Our DFT code, r²SCAN single point with Bader charges (8 atoms, 800 k-points): 20 s on 4 vCPUs (AMD EPYC)."]}}